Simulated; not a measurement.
{"formula": "DyNbO4", "space_group": "I4_1/a", "property": "point defect", "of": {"defect": "Tb on Dy's site"}, "method": {"name": "HSE06 supercell at one k-point, with the atoms held where r²SCAN left them after a search in PBEsol, and corrected for its size, with the 4f electrons of Tb held in the core, as many as Tb³⁺ has", "program": "VASP 6.6.1, with our DFT code for the band gap and the permittivities, and pydefect 0.10.1 for the correction", "known_error": "This sort of defect wasn't checked systematically, but donors' levels deeper than 0.1 eV were 0.3 eV from measured ones on average, and anion vacancies' 0.5 eV; any level at which the 4f shell of Tb gains or loses an electron is missing, and so is any charge that needs one."}, "notes": ["Charges from +2 to −2 were calculated, in a supercell of 60 atoms whose images lie 9.9 Å apart. There, at one mean-value k-point, away from Γ, VASP relaxed 17 defect structures with PBEsol, and then, with r²SCAN, the best at each charge that the defect held. A relaxation stops, often at its first step in the second functional, once it is predicted to gain under 4 meV more in the first or 8 meV in the second, and that gain is counted. One that runs out of steps may have up to 50 meV left. The size correction (after Kumagai and Oba) uses a static permittivity of 14 to 21 by axis.", "The 4f electrons of Tb are held in the core, so any band edge, level or trapping that they would bring is left out.", "An electron that might trap itself beside it wasn't sought. This Tb has no valence electron left to give once the defect's charge is 0, so at +2 the further holes are on the host's atoms. Only the nearest neighbours are listed, so longer bonds may be left out.", "In such a compound of Nb, HSE06's gap may be too wide as well as too narrow, and the levels' depths err with it.", "The remaining notes are on the crystal's structure and ground state.", "Dy is calculated as trivalent, with its 4f electrons held in the core, so their moment and levels are left out. Its PAW file is pslibrary's, regenerated with an added f projector that was set by agreement with VASP.", "The gap in r²SCAN is usually too narrow, but the 4f levels that are left out, above all Pr's and Tb's, can really lie inside a wide gap, and make the real one narrower still."], "caution": "Some of these results are doubtful; see the notes after them.", "values": {"host_band_gap_eV": 5.46, "stable_charges": null, "transition_levels": [{"charges": "+2/0", "above_valence_band_eV": null, "below_conduction_band_eV": null}]}, "structure": {"origin_choice": 2, "cell": {"a": 5.191, "c": 10.965}, "sites": [["Dy", "4a", 0, 0.25, 0.125], ["Nb", "4b", 0, 0.25, 0.625], ["O", "16f", 0.1778, 0.0003, 0.2852]], "relaxed_in": "r²SCAN", "starting_structure": "a calculated one from the Materials Project"}, "ground_state": {"method": "r²SCAN", "program": "our DFT code", "energy_above_hull_meV_per_atom": 0, "magnetic_order_without_4f_moments": "none"}, "notes_on_the_results": {"notes": ["VASP then ran HSE06 on three of the defect's structures and on the perfect cell, with the atoms held. Those are the states that were stable in r²SCAN or might become so, and the hybrid hasn't tested any other charge. The valence-band top is the perfect cell's highest level, moved by r²SCAN's step from its k-point to the true top, and the gap of 5.5 eV is HSE06's by our DFT code. The 4f electrons of Dy are held in the core, so any band edge, level or trapping that they would bring is left out.", "The study in r²SCAN has these doubts. At a charge of +2, but for the move of the valence-band top to HSE06's, holes are bound hardly more deeply than in the perfect crystal, if at all, and may lie on the host. So that charge isn't counted. The charge +1 misses being stable by 0.19 eV. But its hole is taken to move with the valence-band top from r²SCAN to HSE06, which adds 0.70 eV, while those at +2 aren't, in much the same structure. So it may be stable, and its energy and levels aren't settled. Whether a charge more positive than 0 is stable isn't known, since that turns on an energy that this method can't give. The hybrid ran only on its structures, so a level beside a charge of +2 isn't settled here either.", "As the Fermi level rises through the gap, the defect's charge seems to go from +2 to 0. (+2/0) isn't settled, and came out 0.72 eV above the valence-band top and 4.74 eV below the conduction-band bottom. It takes more than one electron at once (negative U), and there the charge +1 lies 0.45 eV higher. No negative state was found to be stable in the gap.", "Counting from the valence-band top, the study from r²SCAN's energies, in the same gap, has (+2/0) at 0.61 eV. Not all of that study's levels are settled.", "At a charge of 0, it has 8 O at 2.33 to 2.38 Å, where Dy had 8 O at 2.33 to 2.37 Å. At a charge of +2, it has 8 O at 2.24 to 2.46 Å, where Dy had 8 O at 2.33 to 2.37 Å, and one O atom has moved 1.1 Å off its site, and two O have formed a bond of 1.51 Å.", "At a charge of +2, HSE06 leaves a force of 1.4 eV/Å, net of any in the perfect cell, on an atom, so that state might gain up to some tenths of an eV by relaxing.", "Another form of this crystal is 3 meV per atom lower, so this one may be unstable to a distortion that this supercell can't hold."]}, "run_times": {"this_property": ["Our DFT code, r²SCAN single point (12 atoms, 75 k-points): 5 s on 4 vCPUs (Intel Xeon).", "Our DFT code, HSE06 single point with band energies (12 atoms, 32 k-points, bands at 3 k-points): 28 s on 16 vCPUs (AMD EPYC).", "Our DFT code, r²SCAN single point with band energies (12 atoms, 128 k-points, bands at 4 k-points): 5 s on 4 vCPUs (Intel Xeon).", "Our DFT code, r²SCAN DFPT Γ-point phonons, permittivity and Born charges with their ground state (12 atoms, 75 k-points): 5.8 min on 4 vCPUs (Intel Xeon 6975P-C).", "pydefect, finite-size charge corrections, 21 runs: 2 to 3 s each on 4 vCPUs (AMD EPYC), summing to 45 s.", "Its runs, timed or not, include those on the perfect crystal, and the semilocal search for the defect's structures."]}}